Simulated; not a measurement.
{"formula": "AlPO4", "space_group": "I-4", "property": "orbital make-up of the electronic states", "method": {"name": "r²SCAN, with Löwdin's projections of the states", "program": "our DFT code", "known_error": "In our tests on 61 crystals, our DFT code and VASP agreed within 0.05 eV on a centre and 1 point on a share nine times in ten, but another choice of orbitals often changes a share by 10 to 60% of itself, and typically moves a centre by 0.1 eV, or by 0.3 for an early metal's d and 0.7 for a metal's p."}, "notes": ["Our DFT code projects the states on free atoms' orbitals, made orthogonal by Löwdin's method, and our own script averages over energy, so counts and shares are approximate.", "A shell's centre is the mean energy of the middle 80% of its filled states, over all its element's atoms, and its marks are the means around their 10% and 90% points. Its count includes its share of the bonds, so a formally empty shell has one too.", "What a shell has below the lowest energy that is counted, as in the 2s bands of N, O and F, is left out, so its count can be short.", "Energies are from the valence-band top, and states are counted down to −12 eV. A shell may have gaps between its marks, so its centre is a mean and needn't be a level. Weight in a distant band can pull a mark far out, and the centre too.", "The shares of the highest filled and the lowest empty state are means over any states that are degenerate with them. Those within 0.3 eV can differ, since a flatter band nearby can outweigh that state.", "The remaining notes are on the crystal's structure and ground state.", "A real form can lie above another if it is made at high pressure or temperature. DFT can also misrank two forms, as r²SCAN puts rutile above anatase, and hcp Co above bcc.", "The gap in r²SCAN is typically 20 to 30% too narrow, by our tests."], "caution": "Some of these results are doubtful; see the notes after them.", "values": {"filled_shells": {"Al 3p": {"electrons_per_atom": 0.7, "centre_eV": -4.18, "lower_mark_eV": -7.3, "upper_mark_eV": -1.4}, "P 3p": {"electrons_per_atom": 1.1, "centre_eV": -5.0, "lower_mark_eV": -6.3, "upper_mark_eV": -2.2}, "O 2p": {"electrons_per_atom": 5.1, "centre_eV": -2.5, "lower_mark_eV": -6.4, "upper_mark_eV": -0.2}}, "shares_within_0.3_eV_of_the_valence_band_top_percent": {"O 2p": 98, "Al 3p": 1, "the rest": 1}, "shares_within_0.3_eV_of_the_conduction_band_bottom_percent": {"Al 3p": 8, "O 2p": 2, "P 3p": 1, "the rest": 89}, "shares_of_the_highest_filled_state_percent": {"O 2p": 98, "Al 3p": 1, "the rest": 1}, "shares_of_the_lowest_empty_state_percent": {"O 2p": 2, "the rest": 98}}, "structure": {"cell": {"a": 5.003, "c": 7.388}, "sites": [["Al", "2a", 0, 0, 0], ["P", "2c", 0, 0.5, 0.25], ["O", "8g", 0.0995, 0.2696, 0.1323]], "relaxed_in": "r²SCAN", "starting_structure": "a calculated one from the Materials Project"}, "ground_state": {"method": "r²SCAN", "program": "our DFT code", "energy_above_hull_meV_per_atom": 7, "magnetic_order": "none"}, "notes_on_the_results": {"notes": ["The rest of the states lies in shells that aren't named, such as most elements' outer s, or in no orbital, as between the atoms. At the conduction-band bottom it is so large that the named shells are a poor description.", "The remaining notes are on the crystal's structure and ground state.", "The crystal lies 7 meV per atom above another structure of this formula, a measured one (COD 9010367) in space group P3_121."]}, "run_times": {"this_property": ["Our DFT code, r²SCAN single point with density of states (6 atoms, 7×7×7 k-mesh, 15×15×15 k-mesh for the density of states): 11 s on 16 vCPUs (AMD EPYC)."]}}